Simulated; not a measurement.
{"formula": "Ba(OH)Cl", "space_group": "Pnma", "property": "infrared spectrum", "method": {"name": "r²SCAN, from the harmonic vibrations at Γ and the Born charges", "program": "dft", "known_error": "In our tests of r²SCAN on 200 measured infrared and Raman lines of 41 crystals, half of the frequencies were within 1.6% and nine in ten within 7%, soft ones worst, but no intensity was compared with a measurement."}, "notes": ["By symmetry, the optical modes are 8Ag + 4B1g + 8B2g + 4B3g, seen in Raman spectra alone; 7B1u + 3B2u + 7B3u, seen in infrared spectra alone; and 4Au, seen in neither.", "Only a few kinds of bond are examined in naming a mode's motion, so it may also stretch others.", "The lines are at their harmonic, transverse frequencies. Stability away from Γ wasn't calculated. Intensities are areas, averaged over directions and for a mole of the formula as it's written. A relative one has the largest as 100, and is null where symmetry forbids the line. Brackets give the direction of the field that is absorbed. Only the main shares of the kinetic energy are given.", "Harmonic stretches of bonds to H lie several per cent above the real ones.", "The remaining notes are on the crystal's structure and ground state.", "The gap in r²SCAN is typically 20 to 30% too narrow, by our tests."], "caution": "Some of these results are doubtful; see the notes after them.", "values": {"infrared_active_lines": 17, "strongest_line_cm-1": 678, "its_intensity_km_per_mol": 208, "total_intensity_km_per_mol": 1333, "highest_polar_longitudinal_frequency_cm-1": 3708, "lines": [{"frequency_cm-1": 56, "symmetry": "Au", "relative_intensity": null, "raman_active": false, "kinetic_energy": "Ba 95%"}, {"frequency_cm-1": 65, "symmetry": "Ag", "relative_intensity": null, "raman_active": true, "kinetic_energy": "Ba 92%"}, {"frequency_cm-1": 76, "symmetry": "B1g", "relative_intensity": null, "raman_active": true, "kinetic_energy": "Ba 92%"}, {"frequency_cm-1": 78, "symmetry": "B3g", "relative_intensity": null, "raman_active": true, "kinetic_energy": "Ba 97%"}, {"frequency_cm-1": 79, "symmetry": "B1u (∥ c)", "relative_intensity": 7, "raman_active": false, "kinetic_energy": "Ba 84%"}, {"frequency_cm-1": 85, "symmetry": "B3u (∥ a)", "relative_intensity": 11, "raman_active": false, "kinetic_energy": "Ba 77%, Cl 21%"}, {"frequency_cm-1": 94, "symmetry": "B2g", "relative_intensity": null, "raman_active": true, "kinetic_energy": "Ba 88%"}, {"frequency_cm-1": 95, "symmetry": "Ag", "relative_intensity": null, "raman_active": true, "kinetic_energy": "Ba 92%"}, {"frequency_cm-1": 113, "symmetry": "B1u (∥ c)", "relative_intensity": 65, "raman_active": false, "kinetic_energy": "Cl 65%, Ba 29%"}, {"frequency_cm-1": 119, "symmetry": "B2u (∥ b)", "relative_intensity": 74, "raman_active": false, "kinetic_energy": "Cl 73%, Ba 24%"}, {"frequency_cm-1": 120, "symmetry": "Au", "relative_intensity": null, "raman_active": false, "kinetic_energy": "Cl 98%"}, {"frequency_cm-1": 121, "symmetry": "B2g", "relative_intensity": null, "raman_active": true, "kinetic_energy": "Ba 51%, Cl 41%"}, {"frequency_cm-1": 122, "symmetry": "B3u (∥ a)", "relative_intensity": 0, "raman_active": false, "kinetic_energy": "Cl 72%, Ba 16%"}, {"frequency_cm-1": 129, "symmetry": "Ag", "relative_intensity": null, "raman_active": true, "kinetic_energy": "Cl 90%"}, {"frequency_cm-1": 132, "symmetry": "B1g", "relative_intensity": null, "raman_active": true, "kinetic_energy": "Cl 80%"}, {"frequency_cm-1": 138, "symmetry": "B3u (∥ a)", "relative_intensity": 49, "raman_active": false, "kinetic_energy": "Cl 73%, Ba 26%"}, {"frequency_cm-1": 139, "symmetry": "B2g", "relative_intensity": null, "raman_active": true, "kinetic_energy": "Ba 50%, Cl 42%"}, {"frequency_cm-1": 141, "symmetry": "B3g", "relative_intensity": null, "raman_active": true, "kinetic_energy": "Cl 100%"}, {"frequency_cm-1": 147, "symmetry": "B1u (∥ c)", "relative_intensity": 0, "raman_active": false, "kinetic_energy": "Cl 84%"}, {"frequency_cm-1": 154, "symmetry": "Ag", "relative_intensity": null, "raman_active": true, "kinetic_energy": "Cl 91%"}, {"frequency_cm-1": 164, "symmetry": "B2g", "relative_intensity": null, "raman_active": true, "kinetic_energy": "Cl 86%"}, {"frequency_cm-1": 202, "symmetry": "Au", "relative_intensity": null, "raman_active": false, "kinetic_energy": "O 97%", "motion": "shifts OH groups"}, {"frequency_cm-1": 203, "symmetry": "Ag", "relative_intensity": null, "raman_active": true, "kinetic_energy": "O 95%", "motion": "shifts OH groups"}, {"frequency_cm-1": 215, "symmetry": "B1u (∥ c)", "relative_intensity": 47, "raman_active": false, "kinetic_energy": "O 85%", "motion": "shifts OH groups"}, {"frequency_cm-1": 215, "symmetry": "B1g", "relative_intensity": null, "raman_active": true, "kinetic_energy": "O 86%", "motion": "shifts OH groups"}, {"frequency_cm-1": 216, "symmetry": "B2u (∥ b)", "relative_intensity": 59, "raman_active": false, "kinetic_energy": "O 88%", "motion": "shifts OH groups"}, {"frequency_cm-1": 217, "symmetry": "B3g", "relative_intensity": null, "raman_active": true, "kinetic_energy": "O 97%", "motion": "shifts OH groups"}, {"frequency_cm-1": 233, "symmetry": "B3u (∥ a)", "relative_intensity": 22, "raman_active": false, "kinetic_energy": "O 80%", "motion": "shifts OH groups"}, {"frequency_cm-1": 258, "symmetry": "B2g", "relative_intensity": null, "raman_active": true, "kinetic_energy": "O 78%, Cl 20%", "motion": "shifts OH groups"}, {"frequency_cm-1": 273, "symmetry": "Ag", "relative_intensity": null, "raman_active": true, "kinetic_energy": "O 87%", "motion": "shifts OH groups"}, {"frequency_cm-1": 274, "symmetry": "B2g", "relative_intensity": null, "raman_active": true, "kinetic_energy": "O 92%", "motion": "shifts OH groups"}, {"frequency_cm-1": 295, "symmetry": "B3u (∥ a)", "relative_intensity": 22, "raman_active": false, "kinetic_energy": "O 85%", "motion": "shifts OH groups"}, {"frequency_cm-1": 314, "symmetry": "B1u (∥ c)", "relative_intensity": 2, "raman_active": false, "kinetic_energy": "O 80%", "motion": "shifts OH groups"}, {"frequency_cm-1": 656, "symmetry": "Ag", "relative_intensity": null, "raman_active": true, "kinetic_energy": "H 98%", "motion": "turns OH groups"}, {"frequency_cm-1": 662, "symmetry": "B2g", "relative_intensity": null, "raman_active": true, "kinetic_energy": "H 98%", "motion": "turns OH groups"}, {"frequency_cm-1": 678, "symmetry": "B1u (∥ c)", "relative_intensity": 100, "raman_active": false, "kinetic_energy": "H 99%", "motion": "turns OH groups"}, {"frequency_cm-1": 703, "symmetry": "Au", "relative_intensity": null, "raman_active": false, "kinetic_energy": "H 99%", "motion": "turns OH groups"}, {"frequency_cm-1": 703, "symmetry": "B2u (∥ b)", "relative_intensity": 82, "raman_active": false, "kinetic_energy": "H 99%", "motion": "turns OH groups"}, {"frequency_cm-1": 704, "symmetry": "B3u (∥ a)", "relative_intensity": 0, "raman_active": false, "kinetic_energy": "H 96%", "motion": "turns OH groups"}, {"frequency_cm-1": 707, "symmetry": "B3g", "relative_intensity": null, "raman_active": true, "kinetic_energy": "H 99%", "motion": "turns OH groups"}, {"frequency_cm-1": 708, "symmetry": "B1g", "relative_intensity": null, "raman_active": true, "kinetic_energy": "H 99%", "motion": "turns OH groups"}, {"frequency_cm-1": 3703, "symmetry": "B3u (∥ a)", "relative_intensity": 75, "raman_active": false, "kinetic_energy": "H 94%", "motion": "stretches O–H"}, {"frequency_cm-1": 3704, "symmetry": "Ag", "relative_intensity": null, "raman_active": true, "kinetic_energy": "H 94%", "motion": "stretches O–H"}, {"frequency_cm-1": 3704, "symmetry": "B1u (∥ c)", "relative_intensity": 26, "raman_active": false, "kinetic_energy": "H 94%", "motion": "stretches O–H"}, {"frequency_cm-1": 3707, "symmetry": "B2g", "relative_intensity": null, "raman_active": true, "kinetic_energy": "H 94%", "motion": "stretches O–H"}]}, "structure": {"cell": {"a": 7.398, "b": 4.709, "c": 8.342}, "sites": [["Ba", "4c", 0.1886, 0.25, 0.1102], ["O", "4c", 0.3369, 0.25, 0.4281], ["H", "4c", 0.2106, 0.25, 0.4577], ["Cl", "4c", 0.493, 0.25, 0.8303]], "relaxed_in": "r²SCAN", "starting_structure": "a calculated one from the Materials Project"}, "ground_state": {"method": "r²SCAN", "program": "dft", "energy_above_hull_meV_per_atom": 0, "magnetic_order": "none"}, "notes_on_the_results": {"notes": ["The second strongest line, at 703 cm⁻¹, is 82% as strong as the strongest, so a small error could make them change places.", "The Born charges, as means over directions and each element's atoms, are 2.67 for Ba, −1.75 for O, 0.39 for H and −1.31 for Cl."]}, "run_times": {"this_property": ["r²SCAN DFPT Γ-point phonons, permittivity and Born charges with their ground state (16 atoms, 45 k-points, further k-points of its own for the field's response): 29 s on 16 vCPUs (AMD EPYC)."]}}